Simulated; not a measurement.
{"formula": "Zr3Pt3ZnIn2", "space_group": "Amm2", "property": "optical response and colour of a metal", "method": {"name": "r²SCAN", "program": "dft", "known_error": "In our tests on 21 metals, its reflectance near 633 nm missed the measured one by 4 percentage points in the median, but by 19 to 28 in copper, TiN and AuAl₂, and in an earlier test by 38 in VN."}, "notes": ["The spectrum is that of independent particles, without local fields or spin–orbit coupling. The free electrons' damping isn't calculated, but taken as 0.1 eV. The transitions between bands are smeared by 0.1 eV, and their lifetimes, which would smooth peaks and dips, are left out.", "A reflectance is a flat surface's at normal incidence, and the colour is that of its mirror reflection in daylight. They and ε are means over polarisations. The film is free-standing and has that mean ε, and the sunlight is AM1.5G. The sphere is far smaller than the wavelength, and a value for a range is a mean over photon energy.", "The lowest plasmon is taken as the first energy at which ε₁ rises through zero with an ε₂ under 2, or under 5 if that zero is sharp. The strongest peak of energy loss can lie far higher. Over 8 eV ε₁ often grazes zero, so the plasmon can be many eV wide, and another zero could have counted. Its energy hasn't been tested against measurement."], "caution": "Some of these results are doubtful; see the notes after them.", "structure": {"cell": {"a": 3.541, "b": 12.916, "c": 7.417}, "sites": [["Zr", "2a", 0, 0, 0], ["Zr", "4d", 0, 0.1903, 0.3807], ["Pt", "2a", 0, 0, 0.5675], ["Pt", "4e", 0.5, 0.1648, 0.0942], ["Zn", "2b", 0.5, 0, 0.3132], ["In", "4e", 0.5, 0.1324, 0.7241]], "relaxed_in": "r²SCAN", "starting_structure": "a calculated one from the Open Quantum Materials Database"}, "values": {"unscreened_plasma_energy_of_free_electrons_eV": 3.08, "least_unscreened_plasma_energy_over_polarisations_eV": 1.06, "polarisation_of_plasmon_and_onset": "along a", "lowest_plasmon_eV": 13.14, "interband_onset_eV": null, "reflectance_percent": {"450 nm": 51, "550 nm": 55, "633 nm": 56, "650 nm": 56}, "permittivity_at_633_nm": {"ε1": 8.2, "ε2": 29}, "interband_ε2": {"0.5 eV": 25, "0.75 eV": 27, "1 eV": 23, "1.25 eV": 19, "1.5 eV": 23, "2 eV": 29, "3 eV": 15, "5 eV": 12}, "colour_CIELAB": {"L*": 79, "a*": -1, "b*": 4, "C*": 4}, "sunlight_absorbed_by_an_opaque_piece_percent": 46, "daylight_through_a_10_nm_film_percent": 17, "width_of_hyperbolic_range_eV": 0.45, "absorption_of_a_small_sphere_in_water_um2_per_um3": {"400 to 700 nm": 12, "700 to 1350 nm": 4.2}, "mean_interband_ε2_from_800_to_2500_nm": 23}, "ground_state": {"method": "r²SCAN", "program": "dft", "energy_above_hull_meV_per_atom": 4, "magnetic_order": "none"}, "notes_on_the_results": {"notes": ["The free electrons' plasma energy is 3.08 eV (5.0 along a, 1.1 along b and 1.4 along c). The plasmon is given for light polarised along a, where the crystal conducts best. That polarisation's ε₁ first rises through zero at 1.12 eV, but with an ε₂ of 14 that is too damped to count as a plasmon. The lowest zero that is sharp, or has little loss, is the plasmon at 13.14 eV.", "Up to 8 eV, the mean ε₂ of the transitions between bands has local peaks of 27 at 0.8 eV and 29 at 1.9 eV. For light polarised along a, the ε₂ of the transitions between bands is already over 1 at 0.3 eV, the lowest energy that is looked at, so no onset is given. A clear window, in which it stays under 1 just above the plasmon, is looked for only where the plasmon lies under 5 eV.", "The absorption of a small sphere of it in water has no strong, clear peak between 0.5 and 5 eV, but rises to 42 μm² per μm³ by 5 eV. The sphere's plasmon needs ε₁ near −3.5 and a small ε₂.", "From 0.3 eV, the lowest energy that is looked at, to 0.75 eV the crystal is hyperbolic: ε₁ is negative for one polarisation and positive for another, and in both larger in size than ε₂. The loss matters least at 0.59 eV, where ε is −61 + 35i along a, 41 + 31i along b and 43 + 24i along c. Its upper end is set by the positive ε₁, and just beyond it ε is 33 + 34i along c.", "Its free electrons move almost only along one direction. Such a metal often opens a gap by a Peierls distortion, which needs a larger cell or less symmetry than the relaxation allows."]}, "run_times": {"this_property": ["r²SCAN single point with independent-particle optics (9 atoms, 336 k-points, 84-point k-mesh for the optics, 146 bands, k·p interpolation between the k-points): 2.2 min on 4 vCPUs (AMD EPYC)."]}}